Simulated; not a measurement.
{"formula": "Na2Cu2PoO6", "space_group": "C2/m", "property": "magnetic ground state among collinear orders", "method": {"name": "r²SCAN+U (U = 3 eV on Cu)", "program": "dft", "known_error": "It can choose the wrong order, or give one to a crystal that really has none, and on three antiferromagnets of divalent Cu in our tests, r²SCAN with a U made the strongest coupling 1.3 to 1.9 times the measured one."}, "notes": ["The moments are spins alone, and a site's is that within a sphere whose radius is about 0.4 of its atom's shortest bond.", "A label such as O1 counts that element's sites, in the structure's order.", "The values with spin–orbit coupling rest on a further run, with no atom moved and the spins started along c. All the others leave it out.", "Nearly all the compounds of Po from which the hull is built are copies of like elements' compounds, so a missing competing phase is likelier than usual.", "In our tests on ten oxides and oxychlorides of divalent Cu, the gap in r²SCAN with a U missed measured ones by 0.4 eV on average, and was from 1.0 too narrow to 0.4 too wide."], "caution": "Some of these results are doubtful; see the notes after them.", "values": {"magnetic_order": "antiferromagnetic", "kind_of_order_is_decided_in_this_method": true, "net_moment_μB_per_formula_unit": 0.0, "site_moments_μB": {"Cu": [0.68, -0.68], "O1": [0.12, -0.12], "O2": [0.08, -0.08]}, "with_spin_orbit": {"sizes_of_spin_moments_μB": {"Cu": 0.68}}, "without_it_on_the_same_k_points": {"sizes_of_spin_moments_μB": {"Cu": 0.68}}, "list_of_orders": [{"order": "the ground state's order (spins opposed in none of the Cu–Cu pairs at 2.88 Å, half at 3.33 Å and none at 6.03 Å)", "energy_meV_per_magnetic_atom": -7.9}, {"order": "spins opposed in none of the Cu–Cu pairs at 2.88 Å, half at 3.33 Å and all at 6.03 Å", "energy_meV_per_magnetic_atom": -7.9}, {"order": "spins opposed in all of the Cu–Cu pairs at 2.88 Å, all at 3.33 Å and all at 6.03 Å", "energy_meV_per_magnetic_atom": -4.4}, {"order": "spins opposed in all of the Cu–Cu pairs at 2.88 Å, all at 3.33 Å and none at 6.03 Å", "energy_meV_per_magnetic_atom": -4.4}, {"order": "parallel spins", "energy_meV_per_magnetic_atom": 0}]}, "structure": {"cell": {"a": 5.908, "b": 8.83, "c": 6.031, "beta": 114.55}, "sites": [["Na", "4g", 0, 0.185, 0], ["Cu", "4h", 0, 0.3372, 0.5], ["Po", "2c", 0, 0, 0.5], ["O", "4i", 0.2547, 0, 0.3358], ["O", "8j", 0.1902, 0.1735, 0.72]], "relaxed_in": "r²SCAN+U (U = 3 eV on Cu)", "starting_structure": "a guess, made by putting other elements into another crystal's structure, with its cell estimated from like compounds, by learned potentials and a fit to DFT's volumes"}, "ground_state": {"method": "r²SCAN+U", "program": "dft", "energy_above_hull_meV_per_atom": 10}, "notes_on_the_results": {"notes": ["By their coarse meshes of k-points, the list's energies can be several meV off.", "Spins are parallel out to 2.88 Å, and opposed in half of the Cu–Cu pairs at 3.33 Å. The spins form (110) layers 1.5 to 3.1 Å apart, two up and two down.", "This is the lowest state found from 13 collinear starts. The list's distances and energies, per Cu, are from rougher runs with fewer k-points, on the structure relaxed from parallel spins. With the full k-points, and relaxed only where that promised a gain, this state lies 8.0 meV per Cu below parallel spins. Relaxing this order promised next to no gain, so its structure is the one to which the parallel start relaxed. The list leaves out further states, from −2.4 up.", "The electrons with a U may settle in several states, and this is the lowest that a search found in this cell."]}}